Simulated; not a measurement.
{"formula": "GaSb", "space_group": "F-43m", "property": "the elastic constants, and the bulk, shear and Young's moduli", "method": {"name": "small strains, starting from the crystal as relaxed in BEEF-vdW", "program": "VASP 6.6.1", "run_in": "BEEF-vdW", "as_run": ["VASP strained the relaxed crystal, in BEEF-vdW."], "in_general": "The cell is strained slightly along each independent direction, its atoms are relaxed, and the elastic constants are read from the stresses, in the ground state's own method and magnetic order. The moduli are Hill's means for a dense polycrystal at 0 K. They say how a perfect crystal gives at first, and nothing of when it yields or breaks. Our DFT code, VASP or ABINIT gives the forces and stresses, and our own scripts fit the constants to them. Outside our DFT code they also relax the atoms, and they correct VASP's stress for its cutoff."}, "notes": ["VASP strained the relaxed crystal, in BEEF-vdW."], "structure": {"cell": {"a": 6.272}, "sites": [["Ga", "4a", 0, 0, 0], ["Sb", "4c", 0.25, 0.25, 0.25]], "relaxed_in": "BEEF-vdW", "starting_structure": "a calculated one from the Materials Project"}, "values": {"bulk_modulus_in_GPa": 40, "shear_modulus_in_GPa": 27, "Young's_modulus_in_GPa": 67}, "notes_on_the_results": {"notes": ["Elastic constants in GPa (atoms relaxed under strains of about 2%): C₁₁ = 66.3, C₁₂ = 27.5, C₄₄ = 34.6.", "A polycrystal, by Hill's mean: bulk modulus 40.5 GPa, shear modulus 27.4 GPa, Young's modulus 67.1 GPa, Poisson's ratio 0.22."]}, "run_times": {"this_calculation": ["The learned potential PET-OMat, finite-difference Hessian to precondition DFT's relaxation, 2 runs (2 atoms): 9 s each on 4 vCPUs (AMD EPYC).", "VASP, BEEF-vdW relaxation in a fixed cell for the elastic constants, 2 runs (2 atoms, 19×19×19 k-mesh): 3.9 min (2 steps) and 4.6 min (3 steps) on 16 vCPUs (AMD EPYC).", "Together these used 2.3 vCPU-hours."]}}